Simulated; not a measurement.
{"formula": "Ba4SrRu3O12", "space_group": "P6_3mc", "property": "magnetocrystalline anisotropy and orbital moments", "method": {"name": "r²SCAN with spin–orbit coupling, in the projected form, by second variation", "program": "dft", "known_error": "Our tests hardly cover such a crystal, and so don't give its error. r²SCAN has no unique form for spins that can tilt. On 60 random magnets with small cells, in the DFT code but with older PAW data and coarser k-meshes, the spin–orbit part in its multicollinear form, which we trust less, differed from the projected form's by a median of 21%, and had the other sign for 6. In the projected form, second variation came within 10% of self-consistent runs for 56 of the 58 of those that had both."}, "notes": ["With 4d and 5d ions we have set three insulators against measurements, whose sizes are uncertain by a factor of two or three. For SrRu₂O₆ and NaOsO₃ r²SCAN gave the measured easy axis, but a smaller size, by up to about five times, or fifteen with canting left out. For (NH₄)₂ReF₆, with rubidium standing in for its ammonium, it gave about twice the size that a powder's susceptibility suggests, and the other sign.", "The anisotropy is for 0 K, and includes the dipolar energy. We haven't tested the orbital moments against measurements.", "The remaining notes are on the crystal's structure and ground state.", "r²SCAN can choose the wrong magnetic order, or give one to a crystal that really has none."], "caution": "The crystal's structure or ground state is in some doubt; see the notes after the results.", "structure": {"cell": {"a": 5.878, "c": 19.72}, "sites": [["Ba", "2a", 0, 0, 0], ["Ba", "2b", "1/3", "2/3", 0.1241], ["Ba", "2b", "1/3", "2/3", 0.3439], ["Ba", "2b", "1/3", "2/3", 0.738], ["Sr", "2b", "1/3", "2/3", 0.9311], ["Ru", "2a", 0, 0, 0.1725], ["Ru", "2a", 0, 0, 0.303], ["Ru", "2b", "1/3", "2/3", 0.5594], ["O", "6c", 0.1549, 0.8451, 0.855], ["O", "6c", 0.1555, 0.8445, 0.2352], ["O", "6c", 0.1662, 0.8338, 0.6195], ["O", "6c", 0.486, 0.514, 0.507]], "relaxed_in": "r²SCAN", "starting_structure": "a guess, made by putting other elements into another crystal's structure, and relaxing or resizing it with learned potentials"}, "values": {"anisotropy_constant_MJ_per_m3": -1.95, "anisotropy_energy_meV_per_magnetic_atom": -1.2, "easy_plane_at_right_angles_to": "c", "direction_is_clear_of_the_known_error": null, "spin_magnetisation_T": 0.08, "orbital_moments_μB": {"spins along c": {"Ru1": -0.016, "Ru2": -0.013, "Ru3": -0.02, "O1": 0.006, "O2": 0.005, "O3": 0.003, "O4": 0.006}, "spins along a": {"Ru1": 0.033, "Ru2": 0.005, "Ru3": -0.011, "O1": 0.005, "O2": 0.005, "O3": 0.004, "O4": 0.006}}}, "ground_state": {"method": "r²SCAN", "program": "dft", "energy_above_hull_meV_per_atom": 5, "magnetic_order": "ferrimagnetic"}, "notes_on_the_results": {"notes": ["In the calculated order, spins are parallel out to 2.57 Å, and opposed in all of the Ru1–Ru3 pairs at 4.06 Å and in none of the Ru1–Ru1 pairs at 5.88 Å. An element's sites are numbered as they come in the structure. The real crystal's pattern can be another.", "These values may be far off, even in sign, since it is an insulator whose Ru has a d orbital of the minority spin that is 75% full.", "Spin–orbit coupling is added to the collinear state by second variation. In r²SCAN the spin moments within atomic spheres are Ru1 1.22, Ru2 1.37, Ru3 −1.37, O1 0.16, O2 0.08, O3 0.04, O4 −0.16 μB. Without spin–orbit coupling, and on a rough k-mesh, the gap is about 0.7 eV.", "The spins come out lying in the plane at right angles to c. Along c they cost 1.20 meV per magnetic atom more, so K = −1.95 MJ/m³.", "In meV per magnetic atom, the energy along a less that along c is made of −1.20 from spin–orbit coupling in second variation and +0.00 from the dipolar fields between the atoms (without a sample's shape). Half the change in each element's spin–orbit energy is Ba +0.11, Sr −0.02, Ru −1.35, O −0.03. That splits what two elements cause together equally between them, and would add up to the first part if second order were exact.", "Orbital moments are means over a site's atoms, projected on orthogonalised (Löwdin) atomic orbitals, in second variation, and positive where parallel to the atom's spin.", "The anisotropy field 2|K|/M would be 62.1 T, but no field, magnetic hardness or energy product is given as a value where μ₀M is under 0.2 T.", "The dipolar part is summed over the spin density of the run without spin–orbit coupling. It leaves out each atom's field on itself, taking an atom to be all the points that lie nearest to it.", "In its projected form, r²SCAN sees the spin density only along the direction that is being tested, so a tilt of the spins away from that direction has no exchange field.", "The finest k-mesh has 400 points, with a smearing of 0.05 eV. The directions are compared by their free energies at that smearing. The PAW data and the cutoff, of 594 eV, are the defaults of the DFT code.", "The remaining notes are on the crystal's structure and ground state.", "Without a U, the gap in r²SCAN of a compound with moments on an open d shell can be several times too narrow.", "The ground state leaves out spin–orbit coupling, which is strong on Ru, and can change or remove the moments, and with them the order and any gap."]}, "run_times": {"this_property": ["r²SCAN single point (40 atoms, 50 k-points, spin-polarised): 97 s on 8 vCPUs (Intel Xeon).", "NumPy and SciPy, dipolar sum over the spin density: 58 s on 8 vCPUs (Intel Xeon).", "r²SCAN single point with force-theorem magnetic anisotropy, continued from the converged state, 2 runs (40 atoms, 50 k-points, spin-polarised): 4.7 min and 13 min (400-point k-mesh for the non-self-consistent bands) on 8 vCPUs (Intel Xeon).", "Together these used 2.7 vCPU-hours."]}}